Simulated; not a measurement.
{"formula": "CuFeS2", "space_group": "I-42d", "property": "relaxed structure and ground state", "method": {"name": "vdW-DF3-opt2", "program": "VASP 6.6.1", "in_general": "The crystal is relaxed with density functional theory in VASP, a plane-wave PAW code, using vdW-DF3-opt2, a nonlocal van der Waals functional, with spin. DFT starts from a learned potential's guess (PET-MAD or PET-OMat) where that lies near the starting structure, and from the starting structure too where the guess goes far. A few collinear magnetic orders are tried wherever a moment survives, and the relaxation keeps the starting symmetry unless such an order lowers it. All this is at 0 K, for perfectly ordered crystals, without zero-point energy, spin–orbit coupling or a Hubbard U. VASP gives the energies, forces and stresses, and our own optimiser moves the atoms and the cell, with the stress corrected for the finite cutoff.", "caveats": ["This functional's exchange is a GGA's, which makes a magnetic insulator's gap far too narrow, or closes it. In our test rev-vdW-DF2 gave NiCl₂ 1.0 eV, where HSE06 gave 4.2.", "The ground state's runs didn't search the filling of the open d or f shell, so a state of lower energy, perhaps with a gap, may have been missed."]}, "notes": ["This functional's exchange is a GGA's, which makes a magnetic insulator's gap far too narrow, or closes it. In our test rev-vdW-DF2 gave NiCl₂ 1.0 eV, where HSE06 gave 4.2."], "structure": {"cell": {"a": 5.221, "c": 10.266}, "sites": [["Cu", "4a", 0, 0, 0], ["Fe", "4b", 0, 0, 0.5], ["S", "8d", 0.2612, 0.25, 0.125]], "relaxed_in": "vdW-DF3-opt2", "starting_structure": "a measured one from the Crystallography Open Database", "before_relaxation": {"space_group": "I-42d", "cell": {"a": 5.289, "c": 10.422}, "sites": [["Cu", "4a", 0, 0, 0], ["Fe", "4b", 0, 0, 0.5], ["S", "8d", 0.2574, 0.25, 0.125]]}}, "values": {"volume_Å3_per_atom": 17.49, "density_g_per_cm3": 4.36, "formation_energy_eV_per_atom": -0.409, "band_gap_eV": 0.0, "magnetic_order": "antiferromagnetic", "net_spin_moment_μB_per_formula_unit": 0.0, "largest_atomic_spin_moment_μB": 2.81}, "measured": ["Measured at an unlisted temperature: a = 5.289 Å and c = 10.422 Å (Elliot, Acta Crystallographica B, 2010; COD 2104742). The relaxed volume is 4.0% smaller. In the measured cell, the relaxed fractional coordinates put every atom within 0.02 Å of its measured place."], "notes_on_the_results": {"notes": ["Relaxed CuFeS₂: space group I-42d, 8 atoms in the primitive cell, 17.49 Å³ per atom, 4.36 g/cm³", "Neighbours: Cu has 4 S at 2.28 Å [CuS₄ tetrahedron]. Fe has 4 S at 2.21 Å [FeS₄ tetrahedron]. S has 2 Fe at 2.21 Å and 2 Cu at 2.28 Å. The shortest Cu–Cu distance is 3.66 Å, Cu–Fe 3.66 Å and Fe–Fe 3.66 Å.", "Formation energy: −0.409 eV per atom, from fcc Cu (space group Fm-3m), ferromagnetic bcc Fe (space group Im-3m) and orthorhombic S₈ (space group Fddd).", "Magnetism: antiferromagnetic, with no net moment. Spins are opposed in all of the Fe–Fe pairs at 3.66 Å and in none at 5.22 Å. The spins form alternating (001) layers, 2.6 Å apart. The moments within atomic spheres, whose radii are about 0.4 of each atom's shortest bond and so grow with it, are Fe ±2.81 μB.", "This is the lowest state found from 17 collinear starts. On the structure to which parallel spins first relaxed, rougher runs with fewer k-points give the states these energies in meV per Fe, by the share of Fe–Fe pairs that are opposed: this order (all at 3.63 Å and none at 5.22 Å), −380; 3/4 at 3.63 Å and half at 5.22 Å, −293; half at 3.63 Å and all at 5.22 Å, −170; half at 3.63 Å and none at 5.22 Å, −164; parallel, 0. With each relaxed and with the full k-points, this state lies 307 meV per Fe below parallel spins. The list leaves out further states, from −64 up.", "Band gap (vdW-DF3-opt2): none, as the valence and conduction bands overlap, by at least 0.10 eV. The density of states at the Fermi level, averaged over about 0.1 eV, is 0.20 per eV per atom."]}, "run_times": {"this_calculation": ["VASP, vdW-DF3-opt2 single point, 19 runs (8 atoms): from 34 s (75 k-points, spin-polarised, light settings) to 8.8 min (400 k-points, spin-polarised) on 16 vCPUs, summing to 45 min.", "VASP, vdW-DF3-opt2 single point, 7 runs (16 atoms, spin-polarised, light settings): from 2.2 min (108 k-points) to 4.2 min (72 k-points) on 32 vCPUs, summing to 21 min.", "The learned potential PET-OMat, finite-difference Hessian to precondition DFT's relaxation, 5 runs: from 8 s to 11 s (both of those: 8 atoms) on 4 vCPUs (Intel Xeon), summing to 47 s.", "VASP, vdW-DF3-opt2 relaxation, 5 runs (8 atoms, spin-polarised): from 4.7 min (128 k-points, 4 steps) to 38 min (400 k-points, 9 steps) on 16 vCPUs, summing to 78 min.", "VASP, vdW-DF3-opt2 relaxation (16 atoms, 72 k-points, spin-polarised, 5 steps): 20 min on 32 vCPUs (Intel Xeon).", "VASP, vdW-DF3-opt2 single point with band energies (8 atoms, 400 k-points, bands at 554 k-points, spin-polarised): 11 min on 16 vCPUs (AMD EPYC).", "Together these used 58 vCPU-hours."]}}